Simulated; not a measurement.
{"what": "The passage of one Nb atom through hexagonal bilayer SiO₂ with no defect.", "series": ["Metals through hexagonal bilayer SiO₂ with no defect (the metal changes)", "Nb through openings in hexagonal bilayer SiO₂ (the opening changes)", "Nb through sheets with no defect (the sheet changes)"], "method": "Plane-wave PAW DFT in our DFT code, with a smooth cutoff about 540 eV, Gaussian smearing of 0.01 eV, a dipole correction and a search for lower electronic states at each minimum and top. Structures, and every value that names no other method, are from r²SCAN+rVV10 on Γ alone, at its own lattice constant. The values of HSE06+rVV10, rev-vdW-DF2, RPBE are single points at those structures, and not their own minima or saddles. HSE06's rVV10 has our DFT code's own fitted damping. RPBE has no dispersion. The periodic cell is neutral, with one guest, and the sheet free-standing, with no substrate, metal film or field. Energies are static, with no zero-point or thermal terms, and with collinear spin and no spin–orbit coupling.", "search": "The learned potential PET-MAD-S 1.6 proposed the structures: it dropped the atom on up to ten spots of each face (or of one, where they're alike) and put it at 16 random places in the sheet, all within 3.2 Å of the cell's middle, and relaxed 7 ways through, of which 2 had their minima relaxed in DFT. The minima and tops given here were then relaxed in r²SCAN+rVV10, with every atom free and the cell fixed, the tops by a climbing elastic band. The atom was also dropped on any of the usual sites that those lacked in r²SCAN+rVV10 itself. The path is the lowest over all those hops, which may be joined through copies by symmetry. Hops that looked far lower than the highest weren't climbed. No path was tried on which the atom stays behind in place of one of the sheet's, so a lower route may exist.", "lab_check": "The barriers are unchecked, as we found no measured one for a metal's passage through a known opening. Against related measurements, mostly on supported sheets or bulk crystals, r²SCAN+rVV10 missed two of our marks. Taking a top under the free atom's energy plus 0.3 eV as passable, it gave 4 of 5 reported outcomes (3 of them inferred with DFT's help), but not the only one that was blocked, Au at bilayer silica. For K on graphene it gave a binding 46% (0.46 eV) stronger, and a height just over 7% lower, than those on graphite, against marks of 25% and 7%. It met our marks on 6 bond lengths in graphene's holes (1.2% off on average; 4 are EXAFS fits of N-doped carbon powders) and on adatoms' sites and magnetism (5 of 6 right, but not Co's site).", "known_errors": "The search can miss a lower path or minimum. A second one, with other random starts and twice the effort, moved 5 of 58 random cases' barriers by over 0.1 eV: one down by 0.4 eV (53%), and four up by 8 to 14%. Another learned potential led DFT to a barrier over 0.1 eV lower in 2 of 27 (by 4 to 5%), and to such a deeper minimum in 1 of 28 (by 7% of its binding). Cells about twice as large moved 10 barriers by 0.05 eV on average (1.5% of their mean, but 45% of the smallest), and their binding energies by up to 7%, though the cases that depend most on the k-mesh weren't among them. In 4 cases VASP, on the same structures, differed by up to 0.02 eV in the barrier (at most 8%) and up to 0.13 eV in the binding energy (29% of that one).", "definitions": "A minimum counts if the guest has pulled none of the sheet's atoms from its place, or else only where no other was found. A landing is the lowest such one that an atom dropped from that side relaxed into, which can lie within the sheet, or at which the proposed paths stopped at over 2.6 Å from the middle on that side, if the way from there has the same top. A barrier is the path's top over that landing, so it leaves out the energy to get away again afterwards. The binding energy is the free atom's and the empty sheet's, less that of the deepest minimum that counts, which needn't lie on the path. A height is over the sheet's middle plane, as that lies about the atom. The solid metal is bcc Nb.", "empty_sheet": {"cell": "Si28O56", "unstrained_lattice_constant_A": 5.262, "faces_are_alike": true, "widest_straight_channel_radius_to_the_nuclei_A": 2.62, "cell_moment_muB": {"r²SCAN+rVV10": 0.0, "HSE06+rVV10": 0.0, "rev-vdW-DF2": 0.0, "RPBE": 0.0}, "highest_filled_and_lowest_empty_level_from_the_upper_vacuum_eV": {"r²SCAN+rVV10": [-8.43, -2.34], "HSE06+rVV10": [-9.31, -2.25]}}, "free_atom_moment_muB": {"r²SCAN+rVV10": 5.0, "HSE06+rVV10": 5.0, "rev-vdW-DF2": 5.0, "RPBE": 5.0}, "outcome": "In its deepest minimum the guest has opened a bond of the sheet, and pushed one O 1.6 Å from its site. That minimum still counts, as each atom keeps at least half of its bonds.", "energies": {"barrier_from_above_eV": {"r²SCAN+rVV10": 0.71, "HSE06+rVV10": 0.71, "rev-vdW-DF2": 0.64, "RPBE": 1.18}, "binding_energy_eV": {"r²SCAN+rVV10": 1.02, "HSE06+rVV10": 1.05, "rev-vdW-DF2": 1.51, "RPBE": 0.74}, "top_over_the_free_atom_eV": {"r²SCAN+rVV10": 0.22, "HSE06+rVV10": 0.26, "rev-vdW-DF2": 0.15, "RPBE": 1.12}, "top_over_the_deepest_minimum_eV": {"r²SCAN+rVV10": 1.24, "HSE06+rVV10": 1.31, "rev-vdW-DF2": 1.66, "RPBE": 1.85}, "deepest_minimum_over_the_solid_metal_eV": {"r²SCAN+rVV10": 5.74}, "top_over_the_solid_metal_eV": {"r²SCAN+rVV10": 6.98}}, "agreement": {"barrier_from_above": "The 4 functionals span 0.54 eV (76% of r²SCAN+rVV10's value), and agree on the sign.", "binding_energy": "The 4 functionals span 0.77 eV (75% of r²SCAN+rVV10's value), and agree on the sign.", "top_over_the_free_atom": "The 4 functionals span 0.97 eV (441% of r²SCAN+rVV10's value), and agree on the sign."}, "rates": {"about": "log₁₀ of the passages a second of an atom at the upper landing, by Arrhenius's law with an assumed, and not calculated, attempt frequency of 10¹³ per second. It leaves out getting away on the far side, and the atom's leaving by easier ways.", "at_100_C": {"r²SCAN+rVV10": 3.4, "HSE06+rVV10": 3.4, "rev-vdW-DF2": 4.4, "RPBE": -2.9, "spread_in_decades": 7.3}, "at_400_C": {"r²SCAN+rVV10": 7.7, "HSE06+rVV10": 7.7, "rev-vdW-DF2": 8.2, "RPBE": 4.2, "spread_in_decades": 4.0}}, "landing_from_above": {"height_A": 4.55, "nearest_neighbours_A": {"O": [2.37]}, "guest_hirshfeld_moment_muB": 4.63, "guest_bader_charge_e": 0.1, "largest_move_of_a_sheet_atom_A": 0.08, "cell_moment_muB": {"r²SCAN+rVV10": 5.0, "HSE06+rVV10": 5.0, "rev-vdW-DF2": 5.0, "RPBE": 5.0}, "highest_filled_and_lowest_empty_level_from_the_upper_vacuum_eV": {"r²SCAN+rVV10": [-3.36, -2.59], "HSE06+rVV10": [-3.92, -2.51]}}, "deepest_minimum": {"height_A": -2.62, "nearest_neighbours_A": {"O": [1.95], "Si": [2.46]}, "guest_hirshfeld_moment_muB": 2.6, "guest_bader_charge_e": 1.08, "sheet_bonds_opened": ["O–Si from 1.61 to 3.31 Å"], "largest_move_of_a_sheet_atom_A": 1.59, "cell_moment_muB": {"r²SCAN+rVV10": 3.0, "HSE06+rVV10": 3.0, "rev-vdW-DF2": 3.0, "RPBE": 3.0}, "highest_filled_and_lowest_empty_level_from_the_upper_vacuum_eV": {"r²SCAN+rVV10": [-4.37, -2.86], "HSE06+rVV10": [-5.03, -2.4]}}, "top_of_the_path": {"height_A": 1.13, "nearest_neighbours_A": {"O": [2.4], "Si": [3.01, 3.03]}, "guest_hirshfeld_moment_muB": 3.81, "guest_bader_charge_e": 0.33, "largest_move_of_a_sheet_atom_A": 0.37, "cell_moment_muB": {"r²SCAN+rVV10": 5.0, "HSE06+rVV10": 5.0, "rev-vdW-DF2": 5.0, "RPBE": 5.0}, "highest_filled_and_lowest_empty_level_from_the_upper_vacuum_eV": {"r²SCAN+rVV10": [-3.75, -2.54], "HSE06+rVV10": [-4.18, -2.3]}, "energy_of_bending_the_sheet_alone_eV": 0.46}, "path": {"about": "From above to below, in r²SCAN+rVV10. Energies count from the landing from above, and the images' include the smearing's entropy.", "steps": [{"minimum_eV": 0.0, "height_A": 4.55, "nearest_neighbours_A": {"O": [2.37]}}, {"hop": "climbed", "top_eV": 0.46, "images_height_A": [4.55, 4.27, 4.27, 4.35, 4.33, 4.29, 3.12, 2.36, 2.35], "images_eV": [0.0, 0.14, 0.18, 0.02, 0.03, 0.2, 0.41, 0.46, -0.11], "images_cell_moment_muB": [5.0, 5.0, 5.0, 5.0, 5.0, 5.0, 5.0, 5.0, 3.0], "its_dips_relaxed": [{"minimum_eV": 0.0, "height_A": 4.54, "nearest_neighbours_A": {"O": [2.37]}}]}, {"minimum_eV": -0.11, "height_A": 2.35, "nearest_neighbours_A": {"O": [2.25, 2.42, 2.43], "Si": [2.58, 2.94]}}, {"hop": "climbed", "top_eV": 0.71, "images_height_A": [2.35, 2.29, 1.92, 1.13, 0.09, -0.38, -1.14, -2.12, -2.35], "images_eV": [-0.11, 0.29, 0.32, 0.71, 0.37, 0.51, 0.71, 0.28, -0.11], "images_cell_moment_muB": [3.0, 5.0, 5.0, 5.0, 5.0, 5.0, 5.0, 5.0, 3.0], "its_dips_relaxed": [{"minimum_eV": 0.31, "height_A": 0.0, "nearest_neighbours_A": {"O": [2.64, 2.66]}}]}, {"minimum_eV": -0.11, "height_A": -2.35, "nearest_neighbours_A": {"O": [2.25, 2.42, 2.43], "Si": [2.58, 2.94]}}, {"hop": "a copy of another by symmetry", "top_eV": 0.46, "images_height_A": [-2.35, -2.36, -3.12, -4.29, -4.33, -4.35, -4.27, -4.27, -4.55], "images_eV": [-0.11, 0.46, 0.41, 0.2, 0.03, 0.02, 0.18, 0.14, 0.0], "images_cell_moment_muB": [3.0, 5.0, 5.0, 5.0, 5.0, 5.0, 5.0, 5.0, 5.0], "its_dips_relaxed": [{"minimum_eV": 0.0, "height_A": -4.54, "nearest_neighbours_A": {"O": [2.37]}}]}, {"minimum_eV": 0.0, "height_A": -4.55, "nearest_neighbours_A": {"O": [2.37]}}], "higher_paths_tops_eV": [1.3]}, "structures": {"about": "Cartesian positions in Å, from r²SCAN+rVV10, of the guest and of 24 of the sheet's atoms about its way.", "cell": [[13.155, 4.557, 0.0], [-10.524, 9.114, 0.0], [0.0, 0.0, 18.0]], "empty": ["Si 2.63 1.52 1.61", "O 2.63 1.52 0.00", "Si 2.63 1.52 -1.61", "O 1.32 2.29 2.15", "O 1.31 2.26 -2.15", "O 2.62 0.00 2.15", "O 2.65 0.00 -2.15", "O -1.31 2.27 2.15", "O -1.32 2.29 -2.15", "Si -2.63 -1.52 1.61", "O -2.63 -1.52 0.00", "Si -2.63 -1.52 -1.61", "Si 0.00 -3.04 1.61", "O 0.00 -3.04 0.00", "Si 0.00 -3.04 -1.61", "O -1.31 -2.27 2.15", "O -1.32 -2.29 -2.15", "O -2.64 0.00 2.15", "O -2.62 0.00 -2.15", "Si 2.63 -1.52 1.61", "O 2.63 -1.52 0.00", "Si 2.63 -1.52 -1.61", "O 1.32 -2.29 2.15", "O 1.31 -2.26 -2.15"], "landing_from_above": ["Nb 1.21 -2.09 4.56", "Si 2.63 1.54 1.61", "O 2.63 1.54 0.00", "Si 2.63 1.52 -1.61", "O 1.29 2.24 2.15", "O 1.30 2.25 -2.15", "O 2.69 0.01 2.13", "O 2.66 0.00 -2.13", "O -1.34 2.32 2.15", "O -1.33 2.30 -2.15", "Si -2.65 -1.51 1.61", "O -2.65 -1.51 0.00", "Si -2.64 -1.52 -1.61", "Si -0.02 -3.05 1.62", "O 0.04 -3.02 0.01", "Si 0.01 -3.03 -1.60", "O -1.36 -2.33 2.13", "O -1.33 -2.31 -2.13", "O -2.58 0.00 2.15", "O -2.60 0.00 -2.15", "Si 2.65 -1.51 1.62", "O 2.59 -1.54 0.01", "Si 2.63 -1.52 -1.60", "O 1.29 -2.23 2.19", "O 1.30 -2.25 -2.16"], "deepest_minimum": ["Nb -0.87 0.44 -2.72", "Si 2.70 1.51 1.61", "O 3.05 1.34 0.05", "Si 3.00 1.60 -1.53", "O 1.29 2.25 1.79", "O 2.10 2.91 -1.81", "O 2.59 0.03 2.25", "O 2.51 0.17 -2.14", "O -1.35 2.19 1.78", "O 0.00 2.16 -3.02", "Si -2.68 -1.55 1.72", "O -2.68 -1.61 0.10", "Si -2.74 -1.68 -1.49", "Si -0.03 -3.02 1.67", "O -0.04 -2.95 0.05", "Si 0.03 -2.91 -1.56", "O -1.33 -2.25 2.24", "O -1.23 -1.98 -2.10", "O -2.73 -0.01 2.21", "O -3.22 -0.29 -2.15", "Si 2.60 -1.47 1.67", "O 2.57 -1.43 0.05", "Si 2.62 -1.35 -1.56", "O 1.30 -2.28 2.19", "O 1.31 -2.13 -2.13"], "top_of_the_path": ["Nb 0.04 -0.05 1.13", "Si 2.68 1.55 1.61", "O 2.75 1.59 0.00", "Si 2.66 1.53 -1.61", "O 1.34 2.29 2.18", "O 1.34 2.31 -2.13", "O 2.87 0.03 2.16", "O 2.64 0.01 -2.15", "O -1.30 2.27 2.13", "O -1.29 2.24 -2.11", "Si -2.67 -1.56 1.61", "O -2.75 -1.59 0.00", "Si -2.65 -1.54 -1.61", "Si -0.05 -3.05 1.56", "O -0.04 -3.19 -0.03", "Si -0.01 -3.06 -1.64", "O -1.44 -2.48 2.16", "O -1.32 -2.28 -2.15", "O -2.64 -0.03 2.18", "O -2.67 -0.02 -2.13", "Si 2.66 -1.47 1.56", "O 2.78 -1.55 -0.03", "Si 2.65 -1.52 -1.64", "O 1.15 -1.99 1.99", "O 1.33 -2.30 -2.13"]}, "run_times": ["relaxation with r²SCAN+rVV10 in our DFT code (12 atoms): 12 s on 8 vCPUs (AMD EPYC).", "starting structures, relaxed by the learned potential PET-MAD-S 1.6 (84 atoms): 62 s on 4 vCPUs (AMD EPYC).", "r²SCAN+rVV10 relaxations in our DFT code, with searches for lower electronic states, 14 runs (84 to 85 atoms): 29 to 605 s each on 16 vCPUs (AMD EPYC, Intel Xeon).", "a search for resting places and paths, by the learned potential PET-MAD-S 1.6 (85 atoms): 902 s on 8 vCPUs (AMD EPYC).", "r²SCAN+rVV10 climbing elastic band in our DFT code, with a search for lower electronic states at its top, 6 runs (85 atoms): 1,453 to 2,994 s each on 16 vCPUs (AMD EPYC).", "single points in our DFT code, with searches for lower electronic states, by r²SCAN+rVV10, rev-vdW-DF2, RPBE, 5 runs (1 to 85 atoms): 60 to 197 s each on 16 vCPUs (AMD EPYC).", "HSE06+rVV10 single point in our DFT code, started from r²SCAN+rVV10's, with searches for lower electronic states, 4 runs (84 to 85 atoms): 18 to 26 s each on one H200.", "single points in our DFT code, with searches for lower electronic states, by r²SCAN+rVV10 (84 atoms): 22 s on 16 vCPUs (AMD EPYC).", "HSE06+rVV10 single point in our DFT code, started from r²SCAN+rVV10's, with searches for lower electronic states (1 atoms): 41 s on one H100.", "r²SCAN+rVV10 relaxation of the solid metal in our DFT code (1 atoms): 9 s on 8 vCPUs (AMD EPYC)."]}